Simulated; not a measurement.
{"formula": "Y2CO", "space_group": "R-3m", "property": "Bader charges", "method": {"name": "r²SCAN, with Bader's analysis of the density", "program": "our DFT code", "known_error": "In our tests on over 100 crystals, our DFT code's and VASP's mean charges of an element differed by 0.01 e in the median, and by about 0.3 e at most, in perchlorates, where our DFT code's match a calculation with all the electrons."}, "notes": ["A Bader charge is not an oxidation state: in a salt it's usually smaller, and in an alloy it also counts how the atoms share the space.", "Our own script averages the atoms' charges, and gives any maximum of the density on a bond between two like atoms of a non-metal or metalloid to those atoms.", "Electrons between the atoms, as in an electride, count as an atom's unless the density has a maximum there."], "caution": "The crystal's structure or ground state is in some doubt; see the notes after the results.", "values": {"mean_charges_e": {"Y": 1.89, "C": -2.26, "O": -1.53}, "mean_basin_volumes_Å3": {"Y": 13.7, "C": 18.8, "O": 15.2}}, "structure": {"cell": {"a": 3.523, "c": 17.115}, "sites": [["Y", "6c", 0, 0, 0.2529], ["C", "3a", 0, 0, 0], ["O", "3b", 0, 0, 0.5]], "relaxed_in": "r²SCAN", "starting_structure": "a calculated one, made by putting other elements into a structure from the Materials Project or the Crystallography Open Database and relaxing it with the learned potential PET-OMat"}, "ground_state": {"method": "r²SCAN", "program": "our DFT code", "energy_above_hull_meV_per_atom": 8, "magnetic_order": "none"}, "notes_on_the_results": {"notes": ["The remaining notes are on the crystal's structure and ground state.", "The crystal lies 8 meV per atom above another structure of this formula, one from Alexandria in space group C2/c.", "The ground state's bands, in r²SCAN, touch or overlap only slightly, and that functional can close a real gap."]}, "run_times": {"this_property": ["Our DFT code, r²SCAN single point with Bader charges (4 atoms, 4,000 k-points): 17 s on 4 vCPUs (AMD EPYC)."]}}